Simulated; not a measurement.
{"formula": "ZrO2", "space_group": "P4_2/nmc", "property": "barrier to an ion's migration", "of": {"ion": "O", "charge": -2, "mechanism": "vacancy", "path": "the easiest"}, "method": {"name": "r²SCAN in a supercell, on paths from nudged elastic bands in the learned potential PET-MAD", "program": "The DFT code, with UPET 0.3.1 and ASE 3.30 for the paths", "known_error": "For doubly charged ions in crystals without moments we have compared only four barriers with measurements, which plain r²SCAN missed by 0.1 to 0.3 eV, three of them too low."}, "notes": ["The barrier is the least energy, above the lowest form of one isolated vacancy, at which the hops that were found join into an endless path. The energy to make the vacancy, its binding to other defects, and zero-point motion are left out.", "The supercell has 48 atoms and repeats every 8.9 Å, with the crystal's lattice held. The vacancy is made by removing O²⁻, against a uniform background charge, so no polaron goes with it.", "The potential's own values and the size corrections come from structures that the learned potential PET-MAD relaxed and DFT didn't. The potential was trained on r²SCAN, and has no notion of charge.", "Each energy has its own size correction, for the strain between the defect and its periodic copies, which the potential finds in a cell of 288 atoms. By a sum over point charges, the charge's interaction with its copies makes the barrier too high by about 0.7 eV divided by the static permittivity, which wasn't calculated.", "Fixed settings of the search for hops, unless a run says otherwise: BFGS relaxes the defect's forms to 0.015 eV/Å or for 150 steps, whichever comes first. A band starts with 5 to 9 images between its ends, and has springs of 1 eV/Å² and the improved tangent. FIRE moves it to 0.3 eV/Å or for 25 steps, and then, with its top image climbing and looser limits for the others, to 0.04 eV/Å or for 80 steps. A band that passes a resting place is split there. A top image that hasn't settled is then moved on its own, by BFGS. A hop is given up if its ends relax to other places, if over 0.12 eV/Å is left on its top image, or if an atom jumps over 2.2 Å between images. In a larger cell BFGS relaxes each form and saddle to 0.01 eV/Å or for 110 steps, with a saddle kept from moving along its band. Any band still running 120 minutes into the search is stopped, and so is any relaxation at 180 minutes.", "Fixed settings of DFT's correction of a hop: it takes up to 10 quasi-Newton steps, which start from the potential's force constants and move no atom over 0.2 Å. They end once the next is predicted to change the energy by under 0.02 eV, or 0.06 after the last that is allowed, and that change is added. A saddle whose first forces reach 0.15 eV/Å (rms) is also tested by a step off it.", "The remaining notes are on the crystal's structure and ground state.", "The gap in r²SCAN is typically 20 to 30% too narrow, by our tests."], "caution": "Some of these results are doubtful; see the notes after them.", "values": {"barrier_eV": 0.39, "path_crosses_the_crystal": "in the ab plane", "hops_calculated_in_DFT": [{"between": "two O sites", "length_Å": 2.61, "saddle_above_the_lowest_form_eV": 0.39}], "neighbours_of_the_moving_ion": {"at_the_limiting_saddle": "2 Zr at 1.98 Å and 8 O at 2.73 to 3.03 Å", "nearest_other_atom_there": "Zr at 3.23 Å", "nearest_Zr_there_had_they_not_moved": "1.82 Å", "nearest_Zr_when_it_is_on_its_lattice_site": "4 at 2.07 to 2.40 Å"}, "size_correction_in_the_barrier_eV": -0.06, "by_the_learned_potential_alone": {"barrier_eV": 0.4, "energies_along_the_limiting_hop_without_size_correction_eV": [0.0, 0.18, 0.39, 0.46, 0.4, 0.19, 0.0], "limiting_hop_bows_by_Å": 0.0}}, "structure": {"origin_choice": 2, "cell": {"a": 3.601, "c": 5.228}, "sites": [["Zr", "2a", 0.75, 0.25, 0.75], ["O", "4d", 0.25, 0.25, 0.0532]], "relaxed_in": "r²SCAN", "starting_structure": "a calculated one from the Materials Project"}, "ground_state": {"method": "r²SCAN", "program": "dft", "energy_above_hull_meV_per_atom": 27, "magnetic_order": "none"}, "notes_on_the_results": {"notes": ["On the potential's vacancy and saddle, r²SCAN found forces of 0.15 eV/Å (rms). Relaxing them in r²SCAN moved atoms by up to 0.09 Å. That took 1 step for the vacancy and 1 step for the saddle.", "Joining hops into one network in all three directions takes 0.78 eV, by a calculation that rests partly on structures which only the potential relaxed.", "In the supercell the potential has 0.46 eV for the saddle that limits its own easiest path, and on the same structures, with no atom moved, a second potential, PET-OMat, has 0.46 eV.", "The search follows a limited number of forms and hops, and can miss a lower path. Of 5 candidate hops, 2 were followed to a saddle.", "The remaining notes are on the crystal's structure and ground state.", "The crystal lies 27 meV per atom above another structure of this formula, a measured one (COD 2300296) in space group P2_1/c."]}, "run_times": {"this_property": ["The learned potential PET-MAD, relaxations and nudged elastic bands for a vacancy's hops (47 atoms, at least 2 paths, minima and saddles relaxed again with 287 atoms): 5.6 min on 16 vCPUs (Intel Xeon).", "The learned potential PET-MAD, finite-difference Hessian to precondition DFT's steps, 2 runs (47 atoms): 38 to 46 s each on 4 vCPUs (Intel Xeon).", "r²SCAN single point, 4 runs (47 atoms, 1 k-point, charged cell): 16 to 27 s each on 4 vCPUs (Intel Xeon), summing to 90 s.", "Together these used 1.7 vCPU-hours."]}}